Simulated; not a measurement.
{"formula": "Cu2CoSe4", "space_group": "C2/m", "property": "electric field gradients and quadrupole couplings", "method": {"name": "r²SCAN", "program": "dft", "known_error": "In our tests on 74 crystals, 83 quadrupole couplings of various elements lay typically 10% from the measured ones, and within 25% four times in five, though small ones can be far off."}, "notes": ["The gradients are for atoms at rest. Vzz is the tensor's principal value of largest size. A coupling is the size of eQVzz/h, for the isotope's tabulated quadrupole moment Q (Stone, IAEA, INDC(NDS)-0833, 2021). A site's number counts its element's sites in the structure's order."], "caution": "Some of these results are doubtful; see the notes after them.", "structure": {"cell": {"a": 11.803, "b": 3.698, "c": 6.2, "beta": 118.31}, "sites": [["Cu", "4i", 0.2786, 0, 0.2965], ["Co", "2a", 0, 0, 0], ["Se", "4i", 0.0975, 0, 0.4391], ["Se", "4i", 0.3677, 0, 0.0045]], "relaxed_in": "r²SCAN", "starting_structure": "a calculated one from the Alexandria database"}, "values": {"sites": {"Cu": {"Vzz_1e21_V_per_m2": 1.59, "asymmetry": 0.44, "Vzz_axis": "towards a neighbouring Se", "isotope": "63Cu", "quadrupole_coupling_size_MHz": 8.46, "highest_NQR_line_MHz": 4.37}, "Co": {"Vzz_1e21_V_per_m2": 0.55, "asymmetry": 0.3, "isotope": "59Co", "quadrupole_coupling_size_MHz": 5.58, "highest_NQR_line_MHz": 1.19}, "Se1": {"Vzz_1e21_V_per_m2": 22.8, "asymmetry": 0.82}, "Se2": {"Vzz_1e21_V_per_m2": -13.1, "asymmetry": 0.05}}}, "ground_state": {"method": "r²SCAN", "program": "dft", "energy_above_hull_meV_per_atom": 126, "magnetic_order": "none"}, "notes_on_the_results": {"notes": ["By Löwdin's projections, Cu's d orbitals hold 9.66 electrons, and dxy + dx²−y² − (dxz + dyz)/2 − dz² is −0.01, with z along the axis of Vzz. These counts move charge from anions to cations, so they compare only between sites with like neighbours, and to about 0.03 electron. A positive imbalance makes Vzz more positive, but uneven p orbitals, which aren't counted, often outweigh it.", "At Co, Se1 and Se2, a coarser mesh of k-points may change the gradient by up to a quarter, or by 0.04 × 10²¹ V/m² where it is small.", "Where the asymmetry is near 1, Vzz's sign and axis say little."]}, "run_times": {"this_property": ["r²SCAN single point with electric field gradients, 2 runs (7 atoms): 21 s (1,600 k-points) and 64 s (3,645 k-points) on 16 vCPUs (Intel Xeon).", "r²SCAN single point (7 atoms, 784 k-points): 17 s on 16 vCPUs (Intel Xeon).", "Together these used 27 vCPU-minutes."]}}